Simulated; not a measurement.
{"formula": "WBe12", "space_group": "I4/mmm", "property": "surface energy and work function", "of": {"face": "(1 0 0)", "terminations": ["Be, with Be at 0.44 Å and 4 Be at 0.73 Å beneath it as cut", "WBe4, with Be at 1.07 Å beneath it as cut"]}, "method": {"name": "r²SCAN on a slab", "program": "dft", "known_error": "In our r²SCAN tests, work functions were 0.2 eV too low on average and up to 0.7 (37 faces of 16 crystals), and five elements' mean surface energies within 21% of measurement; compounds' are untested."}, "notes": ["The surface stress is rough: in our test on one face of a metal, it went from 0.8 to 1.9 N/m with the mesh and the thickness.", "The cut breaks 63.0 Be–Be (2.10 to 2.59 Å) and 23.2 W–Be (2.52 to 2.75 Å) bonds per nm², for the two new faces together.", "The slab's two sides differ, so its energy and stress are their means, and any pair of numbers is in the order of the terminations.", "The slab is bare and stoichiometric. A learned potential (PET-OMat) chose its cut and starting positions, from which r²SCAN relaxed it, with its middle held. A reconstruction may have been missed, and no other thickness was tried.", "The values leave out spin–orbit coupling."], "structure": {"cell": {"a": 7.197, "c": 4.193}, "sites": [["W", "2a", 0, 0, 0], ["Be", "8f", 0.25, 0.25, 0.25], ["Be", "8i", 0.3508, 0, 0], ["Be", "8j", 0.2897, 0.5, 0]], "relaxed_in": "r²SCAN", "starting_structure": "a calculated one from the Materials Project", "slab": {"atoms": 39, "thickness_A": 10.8, "surface_cell": {"a": 4.19, "b": 7.2, "gamma": 90.0}}}, "values": {"mean_surface_energy_J_per_m2": 2.47, "work_function_eV": [4.97, 5.13], "mean_tensile_surface_stress_averaged_over_directions_N_per_m": 1.5, "outer_atoms_move_out_from_slab_middle_A": [{"Be": -0.09}, {"W": -0.28, "Be": 0.06}]}, "ground_state": {"method": "r²SCAN", "program": "dft", "energy_above_hull_meV_per_atom": 0, "magnetic_order": "none"}, "run_times": {"this_property": ["The learned potential PET-OMat, first guess at the structure, which DFT may not use (13 atoms): 13 s on 4 vCPUs (AMD EPYC).", "The learned potential PET-OMat, screening and relaxations of candidate slabs, 3 runs (at most 112 atoms): from 59 s (1 face) to 3.3 min (12 faces) on 16 vCPUs, summing to 5.6 min.", "r²SCAN relaxation in a fixed cell, 4 runs (cell with vacuum): from 16 s (39 atoms, 54 k-points, 5 steps) to 1.7 min (78 atoms, 28 k-points, 6 steps) on 16 vCPUs, summing to 4.3 min.", "r²SCAN relaxation in a fixed cell (39 atoms, 49 k-points, cell with vacuum, 6 steps): 4 s on one H100 GPU.", "r²SCAN single point, 5 runs: from 13 s (39 atoms, 104 k-points, cell with vacuum) to 2.1 min (78 atoms, 50 k-points, cell with vacuum) on 16 vCPUs, summing to 4.2 min.", "r²SCAN single point, 5 runs: from 10 s (13 atoms, 13×13×13 k-mesh) to 98 s (13 atoms, 1,976 k-points) on 4 vCPUs, summing to 4.7 min.", "Together these used 4.1 vCPU-hours and 4 s of an H100.", "These runs were for 5 cuts of its faces together."]}}